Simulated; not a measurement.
{"material": "amorphous SiO₂/largely crystalline HfO₂ with an oxide layer of 75% Gd and 25% Dy", "family": "dipole layers between amorphous silica and largely crystalline hafnia", "design": {"dopant": "Dy", "codopant": "Gd", "share": 75}, "added_cations_1e14_per_cm2": {"Dy": 1.81, "Gd": 5.44}, "method": "Learned potentials made this structure. NEP89 quenched the two films, and PET-MAD relaxed them, and then, with every mass set to 25 u, melted the middle of the stack at 5000 K, held it at 3200 K for 4.5 ps, cooled it to 1400 K in 9 ps and then to 100 K, and relaxed it. r²SCAN in VASP at 420 eV (PAW, Γ point, dipole correction) then relaxed it for up to 12 steps, towards 0.12 eV/Å. Atoms tagged 0 stayed where the potentials put them, and those tagged 2 moved as one body. A threshold shift is the vacuum step of a blank, which is the same stack with a layer of HfO₂, less this stack's. The learned potential is poor for open 4f shells, so it melted Y in place of Dy, and only the DFT relaxation tells the two apart. There Dy is trivalent, with its 4f electrons held in the core, so their levels are left out of the gap. The learned potential is poor for open 4f shells, so it melted Y in place of Gd, and only the DFT relaxation tells the two apart. There Gd is trivalent, with its 4f electrons held in the core, so their levels are left out of the gap. Our DFT code has no PAW file of Eu, Gd or Yb with 4f in the core, so VASP calculated these cells. The undoped ones are our DFT code's.", "check_against_measurements": "This method missed its check: for six elements, differences between mean shifts were 0.32 V off, where 0.25 was allowed and predicting no change gives 0.44. That supports a large change's direction, and not its size. The other quantities are unchecked. Measured with Dy alone, in other stacks: about −0.25 V from a 1 nm cap, of which an unknown share reached the interface (Van Elshocht et al., Journal of Vacuum Science and Technology B 27, 209, 2009). Measured with Gd alone, in other stacks: about −0.35 V from a cap of unknown dose, though +0.11 V without the gate's silicon overlayer (Caraveo-Frescas et al., Applied Physics Letters, 2012).", "limits": "There is no silicon channel, gate metal or fixed charge, and the layer was put at the interface by hand. The potentials have no explicit long-range electrostatics. PET-MAD's energies favour large dipoles more than r²SCAN's do, so it probably exaggerates differences between layers. The slab's free faces can set its gap. The melt's height is fixed by an assumed volume for each oxide, which the added thickness mostly repeats.", "note": "This is one small glass. Its step scatters from glass to glass by 0.6 to 1.2 V, depending on the layer, so only the mean of many is a prediction. A state's shares are of its weight inside VASP's PAW spheres, and another division would give other shares.", "caution": "Some of these results are doubtful; see the notes after them.", "zero_of_the_shifts": "The blank only adds HfO₂ to HfO₂, which should shift nothing, yet its vacuum step lies 0.26 ± 0.05 V from that of the stack with no layer, for an unknown cause. So the zero of these shifts is unsure by about that much, and those from the blank were mostly more negative than the measured ones.", "threshold_shift_of_all_cells_V": {"mean": -0.475, "standard_error": 0.069, "cells": 128, "mean_from_the_stack_with_no_layer": -0.21}, "r2SCAN": {"vacuum_step_hafnia_less_silica_eV": -2.319, "slab_gap_eV": 4.207, "highest_filled_state_shares": {"O": 0.94, "Si": 0.01, "Hf": 0.01, "Gd": 0.04, "Dy": 0.0}, "lowest_empty_state_shares": {"O": 0.14, "Si": 0.0, "Hf": 0.85, "Gd": 0.01, "Dy": 0.0}, "threshold_shift_V": 0.726, "largest_force_left_eV_per_angstrom": 0.096, "dopants": {"Dy": {"effective_coordination_number": 4.42, "oxygen_bond_angstrom": 2.198, "share_of_its_oxygens_on_Si": 0.6, "share_of_its_oxygens_on_Hf": 0.4}, "Gd": {"effective_coordination_number": 5.71, "oxygen_bond_angstrom": 2.311, "share_of_its_oxygens_on_Si": 0.47, "share_of_its_oxygens_on_Hf": 0.67}}, "Si_O_Si_bridges": 38, "oxygens_on_one_Si": 20, "O_O_bonds": 0}, "structure_from_the_learned_potentials": {"cell_angstrom": [10.5, 10.5, 29.0], "elements": "O O O Si O Si O Si O O O Si Si O Si O Si O O Si O O O Si Si O O O Si Si O Si O Si O Si O Si O Si O O Si O Si O O O O Si O O O O O O O O O O Si O Si O Si O O O O O Si O O O O O Hf O Hf Hf Hf Hf O O O O Hf O O Hf O O Hf O O Hf O O Hf O O O Hf O O O O Hf O Hf Hf O O O Hf O Hf O Hf O Hf O O Hf O O O O O O O O O O Hf Hf O Hf O Hf O O Hf O O O Gd O Gd Gd O O Gd Gd O Gd Dy O O O O O Dy O", "tags": "00010110010111000001011011011100011010101001101101001010110000110101000111112111221121212222221222112111212122122211121211122221211211212212211211111111111111111111", "positions_angstrom": [[5.747, 2.725, 7.547], [1.735, 3.892, 5.579], [0.318, 4.396, 7.725], [6.262, 3.007, 9.048], [6.294, 5.914, 7.407], [6.215, 5.588, 15.177], [2.273, 3.966, 9.58], [0.259, 4.372, 6.098], [9.318, 0.576, 5.317], [7.173, 8.918, 14.214], [5.131, 6.697, 5.312], [1.435, 7.759, 14.509], [0.941, 4.816, 9.175], [0.704, 2.866, 12.136], [8.843, 1.992, 5.977], [10.344, 5.91, 5.695], [7.461, 5.685, 8.51], [9.013, 8.357, 5.957], [1.593, 8.544, 7.681], [6.886, 8.195, 10.36], [6.5, 4.325, 5.356], [5.691, 8.926, 9.546], [3.347, 3.16, 11.831], [5.953, 2.95, 5.958], [1.587, 7.945, 9.207], [6.16, 8.03, 11.885], [3.918, 0.04, 8.544], [10.324, 4.584, 10.356], [9.867, 3.668, 11.628], [4.252, 8.96, 8.861], [9.634, 3.344, 5.487], [9.035, 6.769, 6.159], [1.346, 0.962, 8.35], [3.607, 4.124, 10.523], [7.805, 5.187, 14.868], [6.416, 5.857, 5.778], [0.547, 8.552, 10.219], [2.049, 9.017, 6.198], [6.736, 1.65, 9.75], [10.226, 0.905, 8.38], [7.191, 6.69, 9.797], [4.352, 7.884, 7.65], [3.193, 3.701, 6.307], [1.406, 6.353, 9.078], [6.094, 9.241, 13.034], [0.735, 9.336, 5.341], [3.092, 8.353, 9.854], [10.044, 3.532, 15.269], [9.304, 1.963, 7.546], [8.772, 3.88, 14.317], [8.743, 6.346, 7.732], [9.842, 10.011, 7.653], [3.775, 5.629, 11.003], [4.4, 3.028, 5.394], [8.031, 9.278, 10.567], [3.531, 5.275, 6.788], [4.988, 3.648, 9.82], [9.237, 0.297, 12.775], [7.236, 1.981, 5.642], [2.794, 10.474, 6.306], [9.833, 9.723, 6.053], [7.792, 6.409, 5.204], [2.17, 2.336, 12.542], [8.648, 2.695, 11.348], [3.943, 6.858, 6.414], [9.838, 0.802, 9.953], [7.516, 4.09, 8.826], [10.493, 7.226, 14.885], [2.828, 7.73, 5.601], [3.059, 2.506, 7.429], [2.815, 0.906, 7.659], [6.607, 0.246, 12.637], [2.343, 7.884, 20.158], [7.387, 2.988, 18.103], [8.639, 7.56, 17.568], [8.805, 5.779, 19.605], [0.546, 5.726, 23.366], [2.466, 6.58, 14.009], [7.992, 0.458, 14.395], [9.401, 9.459, 17.743], [2.297, 8.391, 22.261], [7.545, 5.727, 23.366], [2.259, 0.745, 12.243], [9.331, 8.351, 20.143], [7.547, 6.979, 21.782], [5.866, 2.939, 20.231], [9.296, 8.39, 22.264], [5.82, 8.274, 20.158], [7.544, 4.255, 21.978], [5.793, 3.139, 22.268], [0.545, 9.505, 21.978], [9.294, 4.579, 23.793], [7.547, 0.474, 23.372], [7.544, 1.728, 21.79], [0.737, 8.644, 18.114], [0.546, 0.474, 23.372], [5.8, 9.827, 23.794], [2.296, 4.577, 23.796], [1.182, 2.671, 15.869], [2.291, 4.335, 16.307], [7.548, 9.508, 21.975], [3.952, 2.922, 18.082], [7.614, 7.424, 19.441], [3.599, 5.866, 18.162], [5.79, 1.771, 23.745], [4.546, 9.155, 13.497], [2.294, 7.019, 23.734], [0.472, 1.913, 19.615], [5.795, 7.022, 23.736], [4.044, 5.727, 23.364], [7.452, 4.322, 19.588], [4.042, 4.254, 21.976], [9.294, 9.826, 23.796], [9.297, 1.769, 23.745], [0.496, 7.199, 19.641], [5.387, 4.446, 15.958], [2.411, 9.798, 17.468], [2.293, 1.767, 23.747], [8.012, 0.829, 11.022], [5.793, 4.581, 23.79], [4.029, 1.71, 19.622], [6.254, 6.958, 16.078], [5.48, 0.76, 18.636], [2.293, 3.136, 22.271], [0.545, 6.978, 21.781], [4.046, 6.979, 21.781], [2.298, 9.825, 23.791], [2.294, 3.035, 20.138], [9.298, 7.02, 23.738], [9.68, 0.586, 18.925], [3.933, 0.103, 16.34], [0.545, 1.727, 21.789], [6.173, 5.87, 19.316], [9.027, 9.821, 15.831], [9.294, 3.139, 22.27], [4.209, 7.194, 19.552], [4.043, 1.728, 21.789], [5.798, 8.391, 22.262], [9.223, 2.928, 20.16], [4.048, 0.474, 23.372], [4.05, 9.507, 21.978], [6.569, 0.691, 15.848], [2.373, 4.263, 18.364], [0.546, 4.254, 21.979], [0.86, 2.837, 17.898], [7.898, 2.526, 14.33], [2.874, 10.445, 14.353], [7.505, 9.584, 18.522], [3.589, 6.055, 15.885], [5.741, 9.553, 17.055], [5.186, 5.975, 13.978], [2.342, 8.378, 15.77], [8.48, 7.498, 15.387], [7.523, 1.144, 19.556], [9.352, 4.523, 12.937], [0.473, 10.071, 11.64], [5.728, 2.461, 16.81], [1.36, 0.626, 16.181], [2.345, 2.311, 14.19], [2.339, 0.585, 19.108], [4.002, 8.575, 18.089], [1.448, 8.962, 13.405], [4.027, 7.032, 12.467], [0.989, 5.469, 19.035]]}, "structure_after_r2SCAN": {"cell_angstrom": [10.5, 10.5, 29.0], "elements": "O O O Si O Si O Si O O O Si Si O Si O Si O O Si O O O Si Si O O O Si Si O Si O Si O Si O Si O Si O O Si O Si O O O O Si O O O O O O O O O O Si O Si O Si O O O O O Si O O O O O Hf O Hf Hf Hf Hf O O O O Hf O O Hf O O Hf O O Hf O O Hf O O O Hf O O O O Hf O Hf Hf O O O Hf O Hf O Hf O Hf O O Hf O O O O O O O O O O Hf Hf O Hf O Hf O O Hf O O O Gd O Gd Gd O O Gd Gd O Gd Dy O O O O O Dy O", "tags": "00010110010111000001011011011100011010101001101101001010110000110101000111112111221121212222221222112111212122122211121211122221211211212212211211111111111111111111", "positions_angstrom": [[5.747, 2.725, 7.547], [1.735, 3.892, 5.579], [0.318, 4.396, 7.725], [6.269, 3.011, 9.037], [6.294, 5.914, 7.407], [6.301, 5.719, 15.02], [2.317, 4.045, 9.528], [0.259, 4.372, 6.098], [9.318, 0.576, 5.317], [7.194, 9.09, 14.227], [5.131, 6.697, 5.312], [1.548, 7.903, 14.384], [0.956, 4.852, 9.145], [0.704, 2.804, 12.009], [8.843, 1.992, 5.977], [10.344, 5.91, 5.695], [7.461, 5.685, 8.51], [9.013, 8.357, 5.957], [1.593, 8.544, 7.681], [6.938, 8.237, 10.321], [6.5, 4.325, 5.356], [5.68, 8.913, 9.558], [3.342, 3.432, 11.831], [5.953, 2.95, 5.958], [1.573, 7.982, 9.212], [6.291, 8.116, 11.882], [3.918, 0.04, 8.544], [10.34, 4.604, 10.308], [9.885, 3.684, 11.561], [4.253, 8.962, 8.854], [9.634, 3.344, 5.487], [9.035, 6.769, 6.159], [1.346, 0.962, 8.35], [3.655, 4.258, 10.448], [7.899, 5.317, 14.755], [6.416, 5.857, 5.778], [0.537, 8.636, 10.199], [2.049, 9.017, 6.198], [6.741, 1.645, 9.718], [10.226, 0.905, 8.38], [7.217, 6.713, 9.792], [4.352, 7.884, 7.65], [3.193, 3.701, 6.307], [1.371, 6.398, 9.086], [6.162, 9.352, 12.989], [0.735, 9.336, 5.341], [3.084, 8.381, 9.861], [10.126, 3.699, 15.229], [9.304, 1.963, 7.546], [8.868, 4.01, 14.247], [8.743, 6.346, 7.732], [9.842, 10.011, 7.653], [3.889, 5.786, 10.81], [4.4, 3.028, 5.394], [8.056, 9.357, 10.462], [3.531, 5.275, 6.788], [5.01, 3.654, 9.817], [9.296, 0.369, 12.7], [7.236, 1.981, 5.642], [2.794, 10.474, 6.306], [9.833, 9.723, 6.053], [7.792, 6.409, 5.204], [2.228, 2.464, 12.441], [8.622, 2.752, 11.325], [3.943, 6.858, 6.414], [9.838, 0.879, 9.937], [7.516, 4.09, 8.826], [10.628, 7.325, 14.777], [2.828, 7.73, 5.601], [3.059, 2.506, 7.429], [2.815, 0.906, 7.659], [6.672, 0.352, 12.571], [2.516, 8.084, 19.982], [7.557, 3.177, 17.914], [8.786, 7.736, 17.418], [8.981, 5.969, 19.448], [0.725, 5.935, 23.167], [2.588, 6.744, 13.866], [8.089, 0.606, 14.299], [9.562, 9.636, 17.594], [2.476, 8.6, 22.063], [7.724, 5.936, 23.167], [2.466, 0.898, 12.102], [9.507, 8.546, 19.96], [7.725, 7.188, 21.584], [6.032, 3.158, 20.041], [9.474, 8.599, 22.066], [5.982, 8.463, 19.972], [7.722, 4.464, 21.78], [5.971, 3.348, 22.069], [0.723, 9.714, 21.78], [9.472, 4.788, 23.595], [7.725, 0.683, 23.173], [7.722, 1.937, 21.592], [0.888, 8.818, 17.955], [0.724, 0.682, 23.174], [5.978, 10.036, 23.595], [2.474, 4.786, 23.597], [1.284, 2.863, 15.772], [2.411, 4.512, 16.176], [7.727, 9.717, 21.776], [4.075, 3.072, 17.901], [7.785, 7.603, 19.286], [3.797, 5.981, 18.082], [5.969, 1.98, 23.546], [4.607, 9.269, 13.394], [2.472, 7.228, 23.535], [0.65, 2.063, 19.449], [5.974, 7.231, 23.537], [4.223, 5.936, 23.165], [7.64, 4.511, 19.392], [4.22, 4.462, 21.777], [9.472, 10.034, 23.598], [9.475, 1.978, 23.546], [0.67, 7.391, 19.462], [5.471, 4.576, 15.785], [2.558, 9.972, 17.341], [2.471, 1.976, 23.548], [8.036, 0.877, 10.964], [5.971, 4.79, 23.591], [4.19, 1.895, 19.443], [6.312, 7.073, 15.956], [5.614, 0.929, 18.48], [2.472, 3.345, 22.072], [0.724, 7.187, 21.582], [4.224, 7.188, 21.582], [2.476, 10.034, 23.593], [2.463, 3.23, 19.971], [9.476, 7.229, 23.539], [9.864, 0.762, 18.747], [4.067, 0.244, 16.215], [0.724, 1.936, 21.59], [6.369, 6.064, 19.147], [9.15, 9.998, 15.701], [9.472, 3.348, 22.071], [4.374, 7.374, 19.384], [4.221, 1.937, 21.59], [5.977, 8.6, 22.063], [9.41, 3.117, 19.98], [4.226, 0.683, 23.173], [4.228, 9.716, 21.779], [6.665, 0.866, 15.713], [2.522, 4.435, 18.211], [0.724, 4.462, 21.78], [1.008, 3.023, 17.778], [8.002, 2.654, 14.254], [2.966, 10.603, 14.248], [7.675, 9.755, 18.358], [3.731, 6.298, 15.79], [5.916, 9.645, 16.837], [5.311, 6.137, 13.808], [2.444, 8.536, 15.648], [8.599, 7.618, 15.249], [7.684, 1.328, 19.374], [9.47, 4.599, 12.86], [0.598, 10.252, 11.548], [5.862, 2.628, 16.662], [1.492, 0.81, 16.129], [2.357, 2.449, 14.087], [2.502, 0.761, 18.977], [4.132, 8.68, 17.884], [1.518, 9.122, 13.308], [4.109, 7.156, 12.31], [1.159, 5.683, 18.828]]}, "notes_on_the_results": {"known_limit": "Where our DFT code holds a lanthanide's 4f shell in the core, it uses pslibrary's PAW files with an added f projector. That projector was set by agreement with VASP, so a repeat in VASP isn't wholly independent. "}, "run_times": ["melt and quench of 2 cells with the learned potential PET-MAD, 64 runs (164 atoms): 1,963 to 4,196 s each on 4 vCPUs (AMD EPYC, Intel Xeon).", "r²SCAN relaxation in VASP, 128 runs (164 atoms): 984 to 3,728 s each on 16 vCPUs (AMD EPYC, Intel Xeon).", "HSE06 single point in VASP, 4 runs (164 atoms): 1,331 to 1,927 s each on 16 vCPUs (AMD EPYC, Intel Xeon)."]}